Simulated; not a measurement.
{"formula": "Cs2Au2SnS4", "space_group": "Fddd", "property": "band gap under pressure", "method": {"name": "r²SCAN+rVV10, from cells of slightly less and more volume with the shape and atoms relaxed, at 0 K", "program": "dft", "known_error": "In our tests of r²SCAN on nine mostly stiff crystals without moments, the gap's dE/d ln V was on average 1.0 eV from the measured one and its dE/dP 7 meV per GPa, though a soft crystal's error per GPa can be many times that."}, "notes": ["The slopes leave out spin–orbit coupling, which can change them.", "The remaining notes are on the crystal's structure and ground state.", "The gap in r²SCAN+rVV10 is typically 20 to 30% too narrow, by our tests.", "With spin–orbit coupling a gap in r²SCAN+rVV10 is usually too narrow, so it needn't be nearer the real one than the gap without."], "caution": "Some of these results are doubtful; see the notes after them.", "structure": {"origin_choice": 2, "cell": {"a": 6.146, "b": 14.191, "c": 24.404}, "sites": [["Cs", "16g", 0.125, 0.125, 0.3075], ["Au", "16g", 0.125, 0.125, 0.5605], ["Sn", "8a", 0.125, 0.125, 0.125], ["S", "32h", 0.0851, 0.2719, 0.4344]], "relaxed_in": "r²SCAN+rVV10", "starting_structure": "a measured one from the Crystallography Open Database"}, "values": {"gap_slope_with_pressure_meV_per_GPa": -61.3, "gap_slope_with_log_volume_eV": 1.15, "least_direct_gap_slope_with_log_volume_eV": 0.21, "hydrostatic_bulk_modulus_GPa": 18.8}, "ground_state": {"method": "r²SCAN+rVV10", "program": "dft", "energy_above_hull_meV_per_atom": 0, "band_gap_eV": 2.33, "band_gap_with_spin_orbit_eV": 2.18, "magnetic_order": "none"}, "notes_on_the_results": {"notes": ["With 2% less and more volume (steps of 0.02 in ln V), and the shape and atoms relaxed, the pressure changes by +0.40 and −0.35 GPa, which is a bulk modulus of 18.8 GPa. Each 1% of volume changes a by 0.13%, b by 0.40% and c by 0.47%.", "The r²SCAN+rVV10 gap changes by −24 meV when squeezed and by +22 meV when stretched, so dE/d ln V is 1.15 eV and dE/dP is −61.3 meV per GPa.", "The least direct gap changes by −5 meV when squeezed and by +4 meV when stretched, so its dE/d ln V is 0.21 eV and its dE/dP is −11.0 meV per GPa.", "A slope of under 1 eV in the volume is within the method's error, so even its sign is unsure."]}, "run_times": {"this_property": ["r²SCAN+rVV10 relaxation in a fixed cell, 6 runs (18 atoms, 80 k-points): from 15 s (1 step) to 31 s (5 steps) on 16 vCPUs (AMD EPYC), summing to 2.2 min.", "r²SCAN+rVV10 single point with band energies, 3 runs (18 atoms, 20 k-points): from 7 s (bands at 15 k-points) to 13 s (bands at 23 k-points) on 16 vCPUs (AMD EPYC), summing to 30 s.", "Together these used 43 vCPU-minutes."]}}